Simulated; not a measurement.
{"formula": "Ta4W3", "space_group": "I4/mmm", "property": "plasma frequency and Fermi velocity", "method": {"name": "r²SCAN", "program": "The DFT code and BoltzTraP2 26.3.1", "known_error": "In our tests on 28 metals, its plasma frequencies missed the measured ones by 13% in the median and were mostly too high, most of all in the magnets Fe and FeSn, at 1.7 and 2.6 times the measured."}, "notes": ["BoltzTraP2 interpolated the bands from 1003 irreducible k-points. The sums over the Fermi surface are at 300 K, without spin–orbit coupling. The plasma frequency is Drude's, unscreened. All electrons are taken to have one mean free path λ, which isn't calculated. Correlations that make electrons heavier are left out."], "values": {"plasma_frequency_eV": 6.75, "rms_fermi_velocity_1e5_m_per_s": 6.04, "resistivity_times_mean_free_path_1e-16_ohm_m2": 7.08, "lowest_plasma_frequency_eV": 5.72, "highest_plasma_frequency_eV": 7.21, "resistivity_times_mean_free_path_along_best_axis_1e-16_ohm_m2": 6.11, "resistivity_times_mean_free_path_along_worst_axis_1e-16_ohm_m2": 10.4}, "structure": {"cell": {"a": 3.223, "c": 22.924}, "sites": [["Ta", "4e", 0, 0, 0.1454], ["Ta", "4e", 0, 0, 0.4304], ["W", "2a", 0, 0, 0], ["W", "4e", 0, 0, 0.2834]], "relaxed_in": "r²SCAN", "starting_structure": "a calculated one from the Alexandria database"}, "ground_state": {"method": "r²SCAN", "program": "dft", "energy_above_hull_meV_per_atom": 20, "magnetic_order": "none"}, "notes_on_the_results": {"notes": ["The plasma frequency is 7.21 eV in the ab plane and 5.72 along c, with a root mean square of 6.75. On their own k-mesh, these sums have 0.81 states per eV and atom at the Fermi level.", "The resistivity times λ is 6.11 × 10⁻¹⁶ Ω m² in the ab plane and 10.4 along c, with a harmonic mean of 7.08."]}, "run_times": {"this_property": ["r²SCAN single point with band energies, 2 runs (7 atoms, 400 k-points): 15 s (bands at 72 k-points) and 18 s (bands at 157 k-points) on 4 vCPUs (AMD EPYC).", "r²SCAN single point with band energies, 5 runs (7 atoms, 400 k-points): from 6 s (bands at 456 k-points) to 17 s (bands at 1,003 k-points) on 16 vCPUs (AMD EPYC), summing to 52 s.", "BoltzTraP2, band interpolation and Boltzmann transport, 4 runs (7 atoms, 10 bands): from 12 s (72 irreducible k-points) to 17 s (1,003 irreducible k-points) on 4 vCPUs (AMD EPYC), summing to 58 s.", "Together these used 20 vCPU-minutes."]}}